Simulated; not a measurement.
{"formula": "Zr2Nb4Au3C3", "space_group": "C2/c", "property": "Mössbauer parameters", "of": {"nucleus": "197Au"}, "method": {"name": "r²SCAN", "program": "dft", "known_error": "Those of linear gold(I) were 11 to 38% too small, and those of square-planar gold(III) up to 1.9 mm/s off, most of all where the measured one is near zero."}, "notes": ["Spin–orbit coupling is left out, which can move the gradients at and beside Au. In our tests it moved some heavy elements' by next to nothing, and Bi's in Bi₂Se₃ by over half.", "The line was fitted to shifts from −1.47 to +2.45 mm/s, so one outside that range may be further off."], "structure": {"cell": {"a": 9.696, "b": 5.59, "c": 14.167, "beta": 103.36}, "sites": [["Zr", "8f", 0.0449, 0.0805, 0.8951], ["Nb", "8f", 0.1101, 0.41, 0.0808], ["Nb", "8f", 0.2261, 0.4199, 0.4192], ["Au", "4e", 0, 0.5148, 0.25], ["Au", "8f", 0.2008, 0.1168, 0.2516], ["C", "4c", 0.25, 0.25, 0], ["C", "8f", 0.0833, 0.2491, 0.4999]], "relaxed_in": "r²SCAN", "starting_structure": "a calculated one from the Open Quantum Materials Database"}, "values": {"sites": {"Au1": {"isomer_shift_mm_per_s": null, "quadrupole_splitting_mm_per_s": -2.82, "Vzz_1e21_V_per_m2": -26.2, "asymmetry": 0.3, "Vzz_axis": "at 35° to its shortest bond (to Nb)"}, "Au2": {"isomer_shift_mm_per_s": null, "quadrupole_splitting_mm_per_s": -2.87, "Vzz_1e21_V_per_m2": -26.5, "asymmetry": 0.39, "Vzz_axis": "at 36° to its shortest bond (to Nb)"}}}, "ground_state": {"method": "r²SCAN", "program": "dft", "energy_above_hull_meV_per_atom": 62, "magnetic_order": "none"}, "notes_on_the_results": {"notes": ["The parameters are for atoms at rest. Velocities are for the γ ray of 77.3 keV. The splitting has the sign of eQVzz, for the ground level's tabulated quadrupole moment Q of +547 mb (Stone, IAEA, INDC(NDS)-0833, 2021). A site's number counts its element's sites in the structure's order.", "At Au1 the isomer shift comes out as +4.56 mm/s.", "At Au2 the isomer shift comes out as +4.69 mm/s.", "By Löwdin's projections in the DFT code, Au1's d orbitals hold 9.57 electrons, and dxy + dx²−y² − (dxz + dyz)/2 − dz² is +0.08, with z along the axis of Vzz; Au2's d orbitals hold 9.56 electrons, and dxy + dx²−y² − (dxz + dyz)/2 − dz² is +0.08, with z along the axis of Vzz. These counts move charge from anions to cations, so they compare only between sites with like neighbours, and to about 0.03 electron. A positive imbalance makes Vzz more positive, but uneven p orbitals, which aren't counted, often outweigh it.", "The isomer shift is against a source in Pt, from the density at the nucleus by a straight line that is fitted to the measured shifts of 12 sites. It misses those by nearly a fifth of their range, so the shift isn't given as a value."]}, "run_times": {"this_property": ["r²SCAN single point with electric field gradients (24 atoms, 576 k-points): 61 s on 16 vCPUs (Intel Xeon).", "r²SCAN single point with electric field gradients on a coarser k-mesh as a check (24 atoms, 243 k-points): 48 s on 4 vCPUs (Intel Xeon).", "r²SCAN single point (24 atoms, 243 k-points): 28 s on 16 vCPUs (AMD EPYC).", "Together these used 27 vCPU-minutes."]}}